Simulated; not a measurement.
{"formula": "MgO", "space_group": "Fm-3m", "property": "the elastic constants, and the bulk, shear and Young's moduli, in HSE06", "method": {"name": "small strains in HSE06, starting from the crystal as relaxed in HSE06", "program": "dft", "run_in": "HSE06", "as_run": ["The DFT code strained the relaxed crystal in HSE06. Its stresses are corrected for a coarse k-mesh by runs of r²SCAN."], "in_general": "The crystal is relaxed in HSE06, with D3 dispersion if its ground state is in HSE06+D3 or has layers, chains or molecules, and strained slightly along each independent direction, in its magnetic order. Each cell's atoms are relaxed on a coarse k-mesh, and r²SCAN's change of stress on a fine one corrects for that, except in magnetic, correlated or nearly gapless insulators. The moduli are Hill's means at 0 K. The DFT code relaxes the crystal and each strained cell's atoms, and gives the stresses. Our own scripts combine them and fit the constants."}, "notes": ["The DFT code strained the relaxed crystal in HSE06. Its stresses are corrected for a coarse k-mesh by runs of r²SCAN."], "structure": {"cell": {"a": 4.202}, "sites": [["Mg", "4a", 0, 0, 0], ["O", "4b", 0.5, 0.5, 0.5]], "relaxed_in": "HSE06", "starting_structure": "a measured one from the Crystallography Open Database"}, "values": {"bulk_modulus_in_HSE06_in_GPa": 167, "shear_modulus_in_HSE06_in_GPa": 133, "Young's_modulus_in_HSE06_in_GPa": 315}, "notes_on_the_results": {"notes": ["Elastic constants in GPa (atoms relaxed under strains of about 1%): C₁₁ = 306, C₁₂ = 97.6, C₄₄ = 156.", "A polycrystal, by Hill's mean: bulk modulus 167 GPa, shear modulus 133 GPa, Young's modulus 315 GPa, Poisson's ratio 0.19.", "Held at the hybrid's lattice and not its own, and with its atoms relaxed, r²SCAN gives a bulk modulus of 168 GPa and a shear modulus of 136 GPa."]}, "run_times": {"this_calculation": ["r²SCAN relaxation in a fixed cell for the elastic constants, 3 runs (2 atoms, 10×10×10 k-mesh, 1 step): 1 to 2 s each on 4 vCPUs (Intel Xeon), summing to 5 s.", "HSE06 relaxation in a fixed cell for the elastic constants, 2 runs (2 atoms, 6×6×6 k-mesh, 1 step): 2 s each on 16 vCPUs (Intel Xeon).", "r²SCAN single point for the elastic constants, 4 runs (2 atoms): from 1 s (6×6×6 k-mesh) to 4 s (10×10×10 k-mesh) on 4 vCPUs (Intel Xeon), summing to 8 s.", "Together these used 1.9 vCPU-minutes."]}}